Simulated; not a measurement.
{"formula": "Cu2HgSiTe2Se2", "space_group": "C2", "property": "point defect", "of": {"defect": "Si vacancy"}, "method": {"name": "r²SCAN+rVV10 supercell at one k-point, searched from several starting structures in PBEsol, corrected for its size, and set against HSE06's band edges", "program": "VASP 6.6.1, with our DFT code for the band edges and the permittivity, and pydefect 0.10.1 for the correction"}, "notes": ["At a charge of −2 or above, the vacancy's holes can bond the anions around it in many ways. So further starting structures brought those anions together, or moved one towards the empty site. The most promising new structures, if any, were also relaxed in r²SCAN+rVV10, and count where it finds them clearly lower. A still lower one isn't ruled out.", "The remaining notes are on the crystal's structure and ground state.", "r²SCAN+rVV10 puts Cu's and Ag's filled d levels too high, so such a compound's gap is typically 0.6 to 1.1 eV too narrow, and can close."], "caution": "Some of these results are doubtful; see the notes after them.", "values": {"host_band_gap_eV": 0.84, "stable_charges": null, "transition_levels": [{"charges": "0/-2", "above_valence_band_eV": null, "below_conduction_band_eV": null}, {"charges": "-2/-3", "above_valence_band_eV": null, "below_conduction_band_eV": null}], "formation_energy_with_fermi_level_at_valence_band_top_eV": {"+2": 1.85, "+1": 2.37, "0": 1.84, "-2": null, "-3": null, "-4": 5.0}, "formation_energy_with_fermi_level_in_mid_gap_eV": null, "growth_for_these_energies": {"favours_the_defect": "most", "chemical_potentials_from_elements_at_0_K_eV": {"Si": -0.32}, "in_equilibrium_with": ["the phases into which the crystal would decompose, in its place", "solid Cu₄Si from our own calculations", "solid SiSe₂ (structure by analogy)", "solid Cu₅Si₂Se₇ (structure by analogy)"]}, "unpaired_electrons": {"0": 0, "-2": 0, "-3": 1}}, "structure": {"cell": {"a": 12.661, "b": 5.932, "c": 5.909, "beta": 116.7}, "sites": [["Cu", "4c", 0.2499, 0, 0.2774], ["Hg", "2a", 0, 0.507, 0], ["Si", "2b", 0, 0.0332, 0.5], ["Te", "4c", 0.1391, 0.7859, 0.8607], ["Se", "4c", 0.1297, 0.2366, 0.4011]], "relaxed_in": "r²SCAN+rVV10", "starting_structure": "a calculated one from the Open Quantum Materials Database"}, "ground_state": {"method": "r²SCAN+rVV10", "program": "our DFT code", "energy_above_hull_meV_per_atom": 31, "magnetic_order": "none"}, "notes_on_the_results": {"notes": ["Charges from +2 to −4 were calculated, in a supercell of 48 atoms whose images lie 11.0 Å apart. There, at one mean-value k-point, away from Γ, VASP relaxed 43 defect structures with PBEsol, and then, with r²SCAN+rVV10, the best at each charge that the defect held. A relaxation stops, often at its first step in the second functional, once it is predicted to gain under 4 meV more in the first or 8 meV in the second, and that gain is counted. One that runs out of steps may have up to 50 meV left. The size correction (after Kumagai and Oba) uses a static permittivity of 12.4 to 15.8 by axis, from our DFT code's perturbation theory with r²SCAN. That functional gives this crystal a direct gap of only 0.25 eV, so the permittivity is a rough one, from a coarse k-mesh that avoids the points of high symmetry.", "Aligned by the mean electrostatic potential, HSE06's valence-band top lies 0.46 eV below r²SCAN+rVV10's, and its conduction-band bottom 0.15 eV above r²SCAN+rVV10's, whose gap is 0.23 eV with the supercell's settings. These values leave out spin–orbit coupling, which narrows the ground state's gap by 0.06 eV. Unless it is said below, a deep level stays put while those edges move, so its depth changes by that edge's shift.", "No positive state was found to be stable in the gap (though the crossing (+2/0) lies only 0.01 eV inside the valence band).", "At a charge of −3, with one unpaired electron, its 2 nearest Se (at first 2.31 Å away) move about 0.1 Å inwards, and its 2 nearest Te (at first 2.53 Å away) move about 0.2 Å inwards. At a charge of 0, one Te atom nearby moves 2.4 Å, into the empty site, and then has 2 Se at 2.64 to 2.69 Å, 1 Te at 2.87 Å and 1 Hg at 3.20 Å.", "At a charge of +2 it or the atoms near it can rearrange, but the best such structure that was found misses being stable by 0.01 eV where it comes nearest: one Te atom nearby moves 2.1 Å, into the empty site, and then has 2 Se at 2.63 to 2.66 Å and 1 Te at 2.87 Å.", "These energies put the crystal 31 meV per atom above its competing phases of other formulas, so it is taken as level with them, which narrows the chemical potentials' range or fixes them.", "The following capture's numbers are only for information, and aren't settled, since the energy of one of its two charges isn't. At a charge of −2 the defect can capture an electron from the conduction-band bottom, which frees 0.49 eV. Its luminescence isn't settled, since with the atoms held the charge of −3 didn't stay on the defect, so these numbers are only for information. The atoms then rearrange, by 48.1 amu^½ Å in mass-weighted distance, and give 1.40 eV to phonons, which is more than that, so it gives off no light. An atom moves by 1.5 Å or more, so that distance is too long if a like site lies nearer. By the forces that set off that motion, the phonons' mean energy is 3 meV, and so the Huang–Rhys factor is 425. The two states' parabolas cross 0.15 eV up, which is the classical barrier to capture without light. Any error in HSE06's gap passes into these energies. This capture is at the level (−2/−3), 0.35 eV above the valence-band top and 0.49 eV below the conduction-band bottom. That isn't among the levels above, since the state at a charge of −2 misses being stable by 0.28 eV where it comes nearest. In that state, one Te atom nearby moves 3.0 Å, into the empty site, and then has 2 Se at 2.73 to 2.78 Å, 1 Te at 2.86 Å and 1 Hg at 3.31 Å.", "The closed shell at a charge of −2 came out unstable beside a stable open one, from whose structure it wasn't started. So a lower form or spin of it may have been missed, and its energy and levels aren't settled. That charge may be the lowest in mid-gap, so the energy there isn't settled. The closed shell at a charge of −4 didn't come out stable, but may be, since in r²SCAN the size correction and the valence-band top's move to HSE06's come to over two thirds of its level's height.", "These numbers aren't settled, and are only for information. The charges that came out stable are 0 and −3. With the Fermi level at the valence-band top, the formation energy came out at 2.56 eV at a charge of −1, 3.38 eV at −2 and 3.73 eV at −3. Counted from the valence-band top, the runs put the level (0/−3) at 0.63 eV. In mid-gap the formation energy came out at 1.84 eV.", "The energy at a charge of −3 and the levels beside it aren't settled, since they turn on whether one of its orbitals shifts with a band edge from r²SCAN to HSE06. The size correction reaches 2.6 eV, so the energy at a charge of −3 and −4 is less sure. At a charge of 0 it has in effect become Te on Si's site beside a vacancy of Te. No barrier to that change was calculated, so a plain vacancy may persist, with other levels. Only the nearest neighbours are listed, so longer bonds may be left out."], "on_the_method": {"known_error": "This sort of defect wasn't checked systematically, but donors' levels deeper than 0.1 eV were 0.4 eV from measured ones on average, and anion vacancies' 0.6 eV; formation energies were 0.5 eV off for Schottky and Frenkel pairs, nearly all in halides, and a like calculation of neutral oxygen vacancies was 0.8 eV off."}}, "run_times": {"this_property": ["Our DFT code, r²SCAN single point, 2 runs (8 atoms): 9 s (48 k-points) and 23 s (200 k-points) on 4 vCPUs (AMD EPYC).", "Our DFT code, r²SCAN single point with band energies (8 atoms, 135 k-points, bands at 172 k-points): 20 s on 16 vCPUs (AMD EPYC).", "Our DFT code, r²SCAN single point with band energies (8 atoms, 135 k-points, bands at 5 k-points): 14 s on 4 vCPUs (AMD EPYC).", "Our DFT code, HSE06 single point with band energies, 2 runs (8 atoms, 75 k-points): 95 s (bands at 1 k-point) and 2.4 min (bands at 5 k-points) on 16 vCPUs (AMD EPYC).", "Our DFT code, HSE06 single point (8 atoms, 75 k-points): 59 s on 16 vCPUs (AMD EPYC).", "Our DFT code, r²SCAN single point with band energies (8 atoms, 5×5×5 k-mesh, bands at 4 k-points): 13 s on 4 vCPUs (AMD EPYC 9R45).", "Our DFT code, r²SCAN DFPT permittivity and Born charges with their ground state (8 atoms, 50 k-points): 7.2 min on 4 vCPUs (AMD EPYC 9R45).", "Our DFT code, r²SCAN DFPT Γ-point phonons with their ground state (8 atoms, 50 k-points): 57 min on 4 vCPUs (Intel Xeon 6975P-C).", "pydefect, finite-size charge corrections, 42 runs: 1 to 3 s each on 4 vCPUs (AMD EPYC), summing to 96 s.", "Its runs, timed or not, include those on the perfect crystal, and any on an element, but not those behind its hull of competing phases."]}}